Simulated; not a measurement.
{"formula": "Zr3Au4Ge4", "space_group": "Pm", "property": "band gap", "method": {"name": "HSE06, without phonons or spin–orbit coupling, but for the values that name the coupling", "program": "dft", "known_error": "In our tests HSE06 closed several narrow gaps, of up to 0.3 eV, and an optical one of 0.75 eV. A zero can also be false where the real crystal has a lower symmetry."}, "structure": {"cell": {"a": 6.666, "b": 4.04, "c": 7.884, "beta": 89.76}, "sites": [["Zr", "1a", 0, 0, 0], ["Zr", "1a", 0.4936, 0, 0.1264], ["Zr", "1b", 0.5619, 0.5, 0.497], ["Au", "1a", 0.3851, 0, 0.7455], ["Au", "1a", 0.8757, 0, 0.3828], ["Au", "1b", 0.1791, 0.5, 0.2615], ["Au", "1b", 0.6753, 0.5, 0.862], ["Ge", "1a", 0.2806, 0, 0.4387], ["Ge", "1a", 0.824, 0, 0.6951], ["Ge", "1b", 0.2693, 0.5, 0.9338], ["Ge", "1b", 0.7753, 0.5, 0.1804]], "relaxed_in": "r²SCAN", "starting_structure": "a calculated one from the Open Quantum Materials Database"}, "values": {"band_gap_eV": 0.0, "band_gap_with_spin_orbit_eV": 0.0}, "ground_state": {"method": "r²SCAN", "program": "dft", "energy_above_hull_meV_per_atom": 75, "band_gap_eV": 0.0, "band_gap_with_spin_orbit_eV": 0.0, "magnetic_order": "none"}, "notes_on_the_results": {"notes": ["The valence and conduction bands overlap, by at least 0.27 eV.", "When HSE06 is made self-consistent with spin–orbit coupling, any gap is still under 0.05 eV."]}, "run_times": {"this_property": ["HSE06 single point with band energies (11 atoms, 72 k-points, bands at 10 k-points): 49 s on 16 vCPUs (Intel Xeon).", "HSE06+SOC single point with band energies (11 atoms, 72 k-points, bands at 3 k-points): 10 min on 32 vCPUs (Intel Xeon).", "Together these used 5.5 vCPU-hours."]}}